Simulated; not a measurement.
{"formula": "In2TeCl", "space_group": "Pmmn", "property": "Bader charges", "method": {"name": "r²SCAN+rVV10, with Bader's analysis of the density", "program": "our DFT code", "known_error": "In our tests on over 100 crystals, our DFT code's and VASP's mean charges of an element differed by 0.01 e in the median, and by about 0.3 e at most, in perchlorates, where our DFT code's match a calculation with all the electrons."}, "notes": ["Sites are numbered by element in the order of the structure's list, and are given only where an element's atoms differ by 0.05 e or more.", "A Bader charge is not an oxidation state: in a salt it's usually smaller, and in an alloy it also counts how the atoms share the space.", "Our own script averages the atoms' charges, and gives any maximum of the density on a bond between two like atoms of a non-metal or metalloid to those atoms.", "Electrons between the atoms, as in an electride, count as an atom's unless the density has a maximum there.", "The values leave out spin–orbit coupling."], "structure": {"origin_choice": 2, "cell": {"a": 4.545, "b": 5.918, "c": 8.95}, "sites": [["In", "2a", 0.25, 0.25, 0.0984], ["In", "2a", 0.25, 0.25, 0.5956], ["Te", "2b", 0.25, 0.75, 0.142], ["Cl", "2b", 0.25, 0.75, 0.684]], "relaxed_in": "r²SCAN+rVV10", "starting_structure": "a calculated one from the Alexandria database"}, "values": {"mean_charges_e": {"In": 0.73, "Te": -0.69, "Cl": -0.77}, "charges_of_unlike_sites_e": {"In1": 0.8, "In2": 0.66}, "mean_basin_volumes_Å3": {"In": 26.4, "Te": 38.5, "Cl": 29.0}}, "ground_state": {"method": "r²SCAN+rVV10", "program": "our DFT code", "energy_above_hull_meV_per_atom": 99, "magnetic_order": "none"}, "run_times": {"this_property": ["Our DFT code, r²SCAN+rVV10 single point with Bader charges (8 atoms, 378 k-points): 16 s on 16 vCPUs (Intel Xeon)."]}}